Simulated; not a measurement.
{"formula": "VRhPt", "space_group": "C2/m", "property": "electric field gradients and quadrupole couplings", "method": {"name": "r²SCAN", "program": "dft", "known_error": "These runs use the DFT code's usual PAW data, as the ground state did."}, "notes": ["The gradients are for atoms at rest. Vzz is the tensor's principal value of largest size. A coupling is the size of eQVzz/h, for the isotope's tabulated quadrupole moment Q (Stone, IAEA, INDC(NDS)-0833, 2021).", "Spin–orbit coupling is left out, which can move the gradients at and beside Pt. In our tests it moved some heavy elements' by next to nothing, and Bi's in Bi₂Se₃ by over half.", "We haven't compared a gradient at Pt with measurement, so the known error doesn't cover it.", "The gradients are those of the magnetic state, whose order, uneven filling of the orbitals or slight distortion can give a site a gradient or an asymmetry that the structure's symmetry forbids. Where it makes a site's atoms differ, the largest is given. An NQR line leaves out the hyperfine field of that order, which would split it."], "caution": "Some of these results are doubtful; see the notes after them.", "values": {"sites": {"V": {"Vzz_1e21_V_per_m2": -2.17, "asymmetry": 0.66, "isotope": "51V", "quadrupole_coupling_size_MHz": 2.72, "highest_NQR_line_MHz": 0.557}, "Rh": {"Vzz_1e21_V_per_m2": 2.03, "asymmetry": 0.47}, "Pt": {"Vzz_1e21_V_per_m2": 5.56, "asymmetry": 0.55, "Vzz_axis": "at 31° to its shortest bond (to V)"}}}, "structure": {"cell": {"a": 13.914, "b": 2.746, "c": 4.528, "beta": 102.01}, "sites": [["V", "4i", 0.1043, 0, 0.3101], ["Rh", "4i", 0.2485, 0, 0.7523], ["Pt", "4i", 0.4371, 0, 0.2164]], "relaxed_in": "r²SCAN", "starting_structure": "a calculated one from the Alexandria database"}, "ground_state": {"method": "r²SCAN", "program": "dft", "energy_above_hull_meV_per_atom": 26, "magnetic_order": "antiferromagnetic"}, "notes_on_the_results": {"notes": ["By Löwdin's projections in the DFT code, Pt's d orbitals hold 8.91 electrons, and dxy + dx²−y² − (dxz + dyz)/2 − dz² is −0.05, with z along the axis of Vzz. These counts move charge from anions to cations, so they compare only between sites with like neighbours, and to about 0.03 electron. A positive imbalance makes Vzz more positive, but uneven p orbitals, which aren't counted, often outweigh it.", "The gradient at Pt is what is left of large parts that cancel.", "At V and Rh, a coarser mesh of k-points may change the gradient by up to a quarter, or by 0.04 × 10²¹ V/m² where it is small.", "The remaining notes are on the crystal's structure and ground state.", "Only some starts reach its moments, and DFT often gives such a metal moments that the real one lacks, so this one's may not be real."]}, "run_times": {"this_property": ["r²SCAN single point with electric field gradients (6 atoms, 5,400 k-points, spin-polarised): 2.6 min on 16 vCPUs (Intel Xeon).", "r²SCAN single point with electric field gradients on a coarser k-mesh as a check (6 atoms, 2,304 k-points, spin-polarised): 2.4 min on 16 vCPUs (Intel Xeon).", "r²SCAN single point (6 atoms, 1,188 k-points, spin-polarised): 89 s on 16 vCPUs (AMD EPYC).", "Together these used 1.7 vCPU-hours."]}}